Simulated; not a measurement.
{"formula": "CsAg3VS4", "space_group": "P-43m", "property": "relaxed structure and formation energy", "method": {"name": "r²SCAN+rVV10", "program": "dft"}, "notes": ["A learned potential took the relaxation's first steps, and DFT finished it. No distortion of lower symmetry was looked for, except any that an order of spins or orbitals brings, so the crystal may be unstable against one.", "The hull is built from a list of measured and predicted phases of these elements, in the same method. Most of those were relaxed by a learned potential and then loosely by DFT, which in a few left the potential's cell as it was.", "In our tests the cohesive energies of 22 transition metals missed by 0.4 eV per atom on average, and a compound carries its elements' errors in proportion.", "The formation energy is relative to bcc Cs, fcc Ag, bcc V and orthorhombic S₈.", "Our list of phases has no other structure of this formula, so none was compared.", "r²SCAN+rVV10 can give a metal moments that are too large, or that the real one lacks, and can choose the wrong order."], "caution": "Some of these results are doubtful; see the notes after them.", "values": {"formation_energy_eV_per_atom": -0.633, "energy_above_hull_meV_per_atom": 104, "cohesive_energy_eV_per_atom": 3.69, "band_gap_eV": 0.0, "states_at_fermi_level_per_eV_per_atom": 0.09, "unenhanced_sommerfeld_coefficient_mJ_per_K2_per_mol_of_atoms": 0.2, "density_g_per_cm3": 4.31, "volume_Å3_per_atom": 27.21, "magnetic_order": "antiferromagnetic", "kind_of_order_is_decided_in_this_method": false, "net_moment_μB_per_formula_unit": 0.0, "dimensions_of_bonding": 3, "is_polar": false, "nearest_neighbours_Å": {"V–S": 2.23, "Ag–S": 2.59, "Cs–S": 3.19}, "neighbours": {"Cs": "4 S at 3.19 Å [CsS₄ tetrahedron]", "Ag": "4 S at 2.59 Å and 2 V at 3.13 Å [AgS₄, with angles of 89 and 120°]", "V": "4 S at 2.23 Å and 6 Ag at 3.13 Å [VS₄ tetrahedron]", "S": "1 V at 2.23 Å, 3 Ag at 2.59 Å and 1 Cs at 3.19 Å"}, "lowest_mixture_of_other_formulas": [{"formula": "Cs2AgVS4", "space_group": "Fddd", "share_of_atoms": 0.444, "formation_energy_eV_per_atom": -1.164, "structure_is_from": "the Materials Project"}, {"formula": "Ag2S", "space_group": "P2_1/c", "share_of_atoms": 0.333, "formation_energy_eV_per_atom": -0.107, "structure_is_from": "the Materials Project"}, {"formula": "AgVS2", "space_group": "P6_3/mmc", "share_of_atoms": 0.222, "formation_energy_eV_per_atom": -0.825, "structure_is_by_analogy": true}], "energy_above_that_mixture_meV_per_atom": 104}, "structure": {"cell": {"a": 6.256}, "sites": [["Cs", "1a", 0, 0, 0], ["Ag", "3c", 0, 0.5, 0.5], ["V", "1b", 0.5, 0.5, 0.5], ["S", "4e", 0.2942, 0.2942, 0.2942]], "relaxed_in": "r²SCAN+rVV10", "before_relaxation": {"source": "a calculated one from the Open Quantum Materials Database", "space_group": "P-43m", "cell": {"a": 6.33}, "sites": [["Cs", "1a", 0, 0, 0], ["Ag", "3c", 0, 0.5, 0.5], ["V", "1b", 0.5, 0.5, 0.5], ["S", "4e", 0.2952, 0.2952, 0.2952]]}}, "notes_on_the_results": {"notes": ["The states at the Fermi level are averaged over about 0.1 eV. Its bands overlap so little that this average may be what gives it most of them, so they and the Sommerfeld coefficient are only rough.", "Through its 4 S, Ag shares edges with 2 V, and corners with 8 Ag (Ag–S–Ag 117°). Through its 4 S, V shares edges with 6 Ag. That count leaves out Cs.", "The magnetic order is undecided, since the lowest states are too close to rank with confidence.", "In its magnetic order, a distortion strains the crystal by up to 1.8%, which is averaged out in the structure that is given.", "Any gap is under 0.05 eV, as the valence and conduction bands touch or nearly do.", "Its bands, in r²SCAN+rVV10, touch or overlap only slightly, and that functional can close a real gap."], "on_the_method": {"known_error": "On compounds with a large volume per atom in our tests, it missed measured formation enthalpies by 0.06 eV per atom and volumes by 1.7% on average. Its competing phases and elements may have used any of our builds. Put on one zero, their energies agreed within 0.13 meV per atom in nine of ten, but about one magnetic run in fifty ended in another state."}}, "run_times": {"relaxation_and_ground_state": ["The learned potential PET-OMat, first guess at the structure, which DFT may not use (9 atoms): 8 s on 4 vCPUs (AMD EPYC).", "r²SCAN+rVV10 single point, 9 runs (9 atoms): from 4 s (128 k-points, light settings) to 14 s (432 k-points, spin-polarised) on 4 vCPUs, summing to 67 s.", "r²SCAN+rVV10 single point, 7 runs (spin-polarised): from 8 s (9 atoms, 500 k-points) to 31 s (18 atoms, 216 k-points) on 16 vCPUs, summing to 1.9 min.", "r²SCAN+rVV10 relaxation, 2 runs (spin-polarised): 6 s (9 atoms, 256 k-points, 3 steps) and 47 s (18 atoms, 72 k-points, 5 steps) on 16 vCPUs.", "r²SCAN+rVV10 single point (18 atoms, 4×4×4 k-mesh, spin-polarised, light settings): 20 s on 4 vCPUs (AMD EPYC).", "r²SCAN+rVV10 single point with band energies, 2 runs (18 atoms, 216 k-points, spin-polarised): 22 s (bands at 23 k-points) and 89 s (bands at 71 k-points) on 16 vCPUs.", "Together these used 80 vCPU-minutes."]}}